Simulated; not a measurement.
{"formula": "Tb2Ti2O5S2", "space_group": "I4/mmm", "property": "phonon spectrum", "method": {"name": "harmonic phonons by finite displacements in r²SCAN", "program": "Our DFT code for the forces and phonopy 4.13 for the interpolation, with our own scripts for the force constants and sums", "known_error": "In our tests of r²SCAN on insulators without moments, the highest optical frequency at Γ, without any longitudinal shift, was typically 1.3% from the measured one (91 crystals) and the entropy at 298 K 1.2% (62), with nine in ten within about 6 and 4%, but one soft polar mode was 30% too low."}, "notes": ["The force constants are from frozen waves at 4 distinct wavevectors, on a superlattice that is at least 7 Å across.", "The LO–TO splitting is from Born charges and ε∞ found by perturbation theory in our DFT code with r²SCAN.", "The optical frequencies at Γ are without the shift of the longitudinal modes.", "The sums over the modes are given whether or not the crystal survives to each temperature, and leave out anharmonicity and thermal expansion.", "The sums also lack the part of the 4f electrons that are held in the core.", "An instability between the calculated wavevectors could be missed, as could a weak one to a uniform strain.", "The Debye temperature is that of a Debye spectrum with the same mean frequency, and can lie far from the usual one, which rests on the sound waves.", "The dispersion's lines are in the reciprocal axes of the conventional cell, and run from Γ up to the wave that doubles the primitive cell. A point with * is interpolated, which is least sure for the lowest branches, and can make a real mode imaginary. At ζ = 0 the longitudinal modes have their shift for that direction. On a superlattice under 10 Å across, a low mode with * can be off by half or more, as one was in our test of HfVGe. Here the interpolation may well make the lowest modes too soft.", "Wavevectors q are in the reciprocal axes of the conventional cell.", "Our tests of these vibrations against measurement had no crystal with a partly filled 4f shell in the core.", "The remaining notes are on the crystal's structure and ground state.", "Tb is calculated as trivalent, with its 4f electrons held in the core, so their moment and levels are left out. Its PAW file is pslibrary's, regenerated with an added f projector that was set by agreement with VASP.", "Tb's filled 4f level can really lie above the anions' bands, and narrow the gap greatly."], "caution": "Some of these results are doubtful; see the notes after them.", "structure": {"cell": {"a": 3.778, "c": 22.951}, "sites": [["Tb", "4e", 0, 0, 0.3339], ["Ti", "4e", 0, 0, 0.0783], ["O", "2a", 0, 0, 0], ["O", "8g", 0, 0.5, 0.099], ["S", "4e", 0, 0, 0.2046]], "relaxed_in": "r²SCAN", "starting_structure": "a measured one from the Crystallography Open Database"}, "values": {"has_imaginary_modes": false, "highest_frequency_cm-1": 1027, "optical_frequencies_at_gamma_cm-1": [63, 63, 114, 127, 127, 148, 148, 180, 205, 224, 224, 228, 228, 233, 233, 240, 240, 266, 266, 289, 294, 306, 357, 441, 525, 525, 526, 526, 582, 884], "highest_longitudinal_frequency_at_gamma_cm-1": 1027, "frequencies_at_zone_boundary_cm-1": {"q = (0, 0, 1)": [34, 34, 51, 51, 73, 82, 128, 128, 147, 147, 185, 226, 226, 226, 226, 233, 233, 240, 240, 266, 266, 290, 294, 297, 306, 356, 503, 525, 525, 526, 526, 582, 1027], "q = (1/2, 0, 1/2)": [88, 94, 116, 116, 118, 118, 141, 161, 163, 187, 210, 220, 223, 243, 244, 263, 277, 321, 326, 328, 363, 376, 380, 380, 381, 465, 466, 479, 484, 493, 586, 727, 846], "q = (1/2, 1/2, 0)": [104, 104, 123, 123, 127, 128, 161, 165, 165, 166, 180, 237, 239, 248, 263, 278, 286, 334, 337, 358, 359, 415, 415, 427, 427, 445, 448, 456, 507, 509, 625, 792, 853]}, "dispersion_cm-1": {"(ζ, 0, 0)": {"ζ = 0": [0, 0, 0, 63, 63, 114, 127, 138, 148, 148, 180, 205, 224, 227, 228, 233, 233, 236, 240, 266, 266, 289, 294, 306, 357, 429, 441, 525, 525, 526, 582, 671, 884], "ζ = 1/2*": [88, 94, 116, 116, 118, 118, 141, 158, 166, 185, 214, 217, 223, 243, 244, 264, 276, 322, 325, 329, 363, 376, 380, 380, 381, 465, 466, 479, 484, 493, 586, 727, 846], "ζ = 1": [34, 34, 51, 51, 73, 82, 128, 128, 147, 147, 185, 226, 226, 226, 226, 233, 233, 240, 240, 266, 266, 290, 294, 297, 306, 356, 503, 525, 525, 526, 526, 582, 1027]}, "(ζ, ζ, 0)": {"ζ = 0": [0, 0, 0, 63, 63, 114, 127, 138, 148, 148, 180, 205, 224, 227, 228, 233, 233, 236, 240, 266, 266, 289, 294, 306, 357, 429, 441, 525, 525, 526, 582, 671, 884], "ζ = 1/4*": [62, 88, 102, 111, 112, 135, 171, 182, 187, 214, 228, 237, 241, 244, 252, 261, 293, 301, 305, 310, 326, 327, 336, 357, 393, 452, 480, 482, 486, 490, 586, 737, 854], "ζ = 1/2": [104, 104, 123, 123, 127, 128, 161, 165, 165, 166, 180, 237, 239, 248, 263, 278, 286, 334, 337, 358, 359, 415, 415, 427, 427, 445, 448, 456, 507, 509, 625, 792, 853]}, "(0, 0, ζ)": {"ζ = 0": [0, 0, 0, 63, 63, 114, 127, 127, 148, 148, 185, 224, 224, 228, 228, 233, 233, 240, 240, 266, 266, 289, 294, 297, 306, 357, 502, 525, 525, 526, 526, 582, 1027], "ζ = 1/2*": [21, 21, 41, 59, 59, 104, 128, 128, 147, 147, 185, 225, 225, 227, 227, 233, 233, 240, 240, 266, 266, 289, 294, 297, 306, 357, 502, 525, 525, 526, 526, 582, 1027], "ζ = 1": [34, 34, 51, 51, 73, 82, 128, 128, 147, 147, 185, 226, 226, 226, 226, 233, 233, 240, 240, 266, 266, 290, 294, 297, 306, 356, 503, 525, 525, 526, 526, 582, 1027]}}, "density_of_states": {"bin_width_cm-1": 100, "percent_of_modes": [8, 21, 27, 18, 13, 5, 1, 2, 3, 0, 0]}, "mean_frequency_cm-1": 312, "mean_frequency_by_element_cm-1": {"Tb": 125, "Ti": 316, "O": 408, "S": 254}, "debye_temperature_of_the_mean_frequency_K": 598, "widest_gap_cm-1": 54, "branch_groups": [{"branches": 32, "range_cm-1": [0, 792], "kinetic_energy_percent": {"O": 44, "S": 19, "Tb": 19, "Ti": 19}}, {"branches": 1, "range_cm-1": [846, 1027], "kinetic_energy_percent": {"O": 93}}], "zero_point_energy_meV_per_atom": 58.0, "vibrational_free_energy_meV_per_atom": {"50 K": 58, "100 K": 56, "200 K": 46, "298 K": 27, "600 K": -68, "1000 K": -251}, "vibrational_entropy_J_per_K_mol_atoms": {"50 K": 1.4, "100 K": 5.5, "200 K": 14.5, "298 K": 21.9, "600 K": 37.4, "1000 K": 49.7}, "isochoric_heat_capacity_J_per_K_mol_atoms": {"50 K": 3.2, "100 K": 9.1, "200 K": 16.8, "298 K": 20.2, "600 K": 23.5, "1000 K": 24.4}, "isochoric_specific_heat_at_298_K_J_per_g_K": 0.399, "mean_on_site_force_constant_N_per_m": {"Tb": 181, "Ti": 345, "O": 191, "S": 130}, "rms_displacement_along_one_axis_at_298_K_Å": null, "rms_displacement_along_one_axis_at_0_K_Å": null, "rms_displacement_by_axis_at_298_K_Å": null}, "ground_state": {"method": "r²SCAN", "program": "our DFT code", "energy_above_hull_meV_per_atom": 0, "magnetic_order_without_4f_moments": "none"}, "notes_on_the_results": {"notes": ["No mode is imaginary at the wavevectors that were calculated. Between them the interpolation dips to 41i cm⁻¹ in a few modes, which is probably its own error. Calculated directly at q = (1/8, 1/8, 0), where it gave 37i, the lowest mode is 49 cm⁻¹.", "The zone's boundary is listed only where a wave doubles the cell. The softest mode there has 66% of its kinetic energy on Tb, 13% on S, 11% on O and 11% on Ti, and moves the atoms mostly perpendicular to c.", "The displacements are unsettled and may be far off, and the sums at 50 to 200 K are less sure than the rest, since they rest on the longest waves, which the interpolation makes too soft.", "The remaining notes are on the crystal's structure and ground state.", "At its size, the gap in r²SCAN is typically 20 to 40% too narrow, by our tests, and can be under half the real one."]}, "run_times": {"this_property": ["Our DFT code, r²SCAN single point, 2 runs (11 atoms): 16 s (200 k-points) and 21 s (160 k-points) on 4 vCPUs (AMD EPYC).", "Our DFT code, r²SCAN single point, 38 runs: from 13 s (11 atoms, 200 k-points) to 95 s (88 atoms, 20 k-points) on 16 vCPUs (AMD EPYC), summing to 21 min.", "Our DFT code, r²SCAN DFPT permittivity and Born charges with their ground state (11 atoms, 128 k-points, 512-point k-mesh for the field's response in a reduced basis, 1,536-point k-mesh for the sum of the electric susceptibility): 3.9 min on 16 vCPUs (AMD EPYC).", "phonopy, phonon spectrum and thermal properties from given force constants (11 atoms): 3 s on 4 vCPUs (AMD EPYC).", "phonopy, phonon density of states from given force constants (11 atoms): 3 s on 4 vCPUs (AMD EPYC).", "phonopy, phonon dispersion from given force constants (11 atoms): 2 s on 4 vCPUs (AMD EPYC).", "Together these used 6.7 vCPU-hours."]}}